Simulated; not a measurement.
{"formula": "Fe3Ge2", "space_group": "P-6m2", "property": "Bader charges", "method": {"name": "r²SCAN, with Bader's analysis of the density", "program": "our DFT code", "known_error": "In our tests on over 100 crystals, our DFT code's and VASP's mean charges of an element differed by 0.01 e in the median, and by about 0.3 e at most, in perchlorates, where our DFT code's match a calculation with all the electrons."}, "notes": ["Sites are numbered by element in the order of the structure's list, and are given only where an element's atoms differ by 0.05 e or more.", "A Bader charge is not an oxidation state: in a salt it's usually smaller, and in an alloy it also counts how the atoms share the space.", "Our own script averages the atoms' charges, and gives any maximum of the density on a bond between two like atoms of a non-metal or metalloid to those atoms.", "Electrons between the atoms, as in an electride, count as an atom's unless the density has a maximum there.", "The remaining notes are on the crystal's structure and ground state.", "r²SCAN puts the magnetic metals Cr, Fe and Co too low in energy beside many of their compounds, so one that has been made can seem unstable, most of all where that element is among its competing phases.", "r²SCAN can give a metal moments that are too large, or that the real one lacks, and can choose the wrong order."], "structure": {"cell": {"a": 4.003, "c": 4.955}, "sites": [["Fe", "1a", 0, 0, 0], ["Fe", "2h", "1/3", "2/3", 0.2565], ["Ge", "1b", 0, 0, 0.5], ["Ge", "1e", "2/3", "1/3", 0]], "relaxed_in": "r²SCAN", "starting_structure": "a calculated one from the Alexandria database"}, "values": {"mean_charges_e": {"Fe": 0.18, "Ge": -0.27}, "charges_of_unlike_sites_e": {"Fe1": -0.07, "Fe2": 0.31, "Ge1": -0.31, "Ge2": -0.23}, "mean_basin_volumes_Å3": {"Fe": 11.7, "Ge": 16.9}}, "ground_state": {"method": "r²SCAN", "program": "our DFT code", "energy_above_hull_meV_per_atom": 94, "magnetic_order": "ferromagnetic"}, "notes_on_the_results": {"notes": ["The remaining notes are on the crystal's structure and ground state.", "Another structure of this formula, one built by analogy with a form of Fe₃Sn₂, in space group R-3m, lies 70 meV per atom below the crystal."]}, "run_times": {"this_property": ["Our DFT code, r²SCAN single point with Bader charges (5 atoms, 1,440 k-points, spin-polarised): 78 s on 4 vCPUs (AMD EPYC)."]}}